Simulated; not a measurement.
{"formula": "Cs4B2O5", "space_group": "Cm", "property": "band gap", "method": {"name": "HSE06, without phonons or spin–orbit coupling, but for the values that name the coupling", "program": "dft", "known_error": "In our tests on crystals other than halides to which it gave 4 to 6 eV, HSE06 missed 14 measured band gaps by 0.4 eV on average, nearly always too narrow, and 28 edges of absorption by as much, either way."}, "notes": ["Coordinates of k are in the reciprocal axes of the conventional cell."], "values": {"band_gap_eV": 4.04, "gap_type": "indirect", "valence_top_at": "zone-boundary point k = (1, 0, 0)", "conduction_bottom_at": "Γ", "least_direct_gap_eV": 4.08, "least_direct_gap_at": "Γ", "band_gap_with_spin_orbit_eV": 4.04}, "structure": {"cell": {"a": 10.319, "b": 6.304, "c": 7.663, "beta": 104.12}, "sites": [["Cs", "2a", 0, 0, 0], ["Cs", "2a", 0.1827, 0, 0.5201], ["Cs", "2a", 0.4272, 0, 0.276], ["Cs", "2a", 0.6212, 0, 0.7825], ["B", "2a", 0.722, 0, 0.2393], ["B", "2a", 0.867, 0, 0.5621], ["O", "2a", 0.7376, 0, 0.4337], ["O", "4b", 0.2105, 0.308, 0.1561], ["O", "4b", 0.4219, 0.3091, 0.6212]], "relaxed_in": "r²SCAN", "starting_structure": "a calculated one from the Alexandria database"}, "ground_state": {"method": "r²SCAN", "program": "dft", "energy_above_hull_meV_per_atom": 23, "band_gap_eV": 3.07, "magnetic_order": "none"}, "notes_on_the_results": {"notes": ["Spin–orbit coupling doesn't change the gap in r²SCAN on this structure, and so is taken not to change HSE06's."]}, "run_times": {"this_property": ["HSE06 single point with band energies (11 atoms, 3×3×3 k-mesh, bands at 7 k-points): 18 s on 16 vCPUs (Intel Xeon).", "r²SCAN+SOC single point with band energies (11 atoms, 36 k-points, with a search for the band edges over many further k-points): 43 s on 16 vCPUs (Intel Xeon).", "Together these used 16 vCPU-minutes.", "Of these, the runs added for a study of the band edges with spin–orbit coupling (methods run: r²SCAN+SOC) used 11 vCPU-minutes.", "A calculation may also rest on runs that weren't added for it."]}}